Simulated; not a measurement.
{"formula": "Ni2NbSn", "space_group": "Fm-3m", "property": "surface energy and work function", "of": {"face": "(1 1 1)", "terminations": ["Sn, with Ni at 0.89 Å beneath it as cut", "Ni, with Nb at 0.89 Å beneath it as cut"]}, "method": {"name": "r²SCAN on a slab", "program": "dft", "known_error": "In our r²SCAN tests, work functions were 0.2 eV too low on average and up to 0.7 (37 faces of 16 crystals), and five elements' mean surface energies within 21% of measurement; compounds' are untested."}, "notes": ["The slab has no spin, so any moment that Ni would take up at the face is left out.", "The surface stress is rough: in our test on one face of a metal, it went from 0.8 to 1.9 N/m with the mesh and the thickness.", "The cut breaks 24.4 Ni–Sn (2.66 Å), 18.3 Nb–Sn (3.07 Å), 18.3 Ni–Ni (3.07 Å) and 12.2 Ni–Nb (2.66 Å) bonds per nm², for the two new faces together.", "The slab's two sides differ, so its energy and stress are their means, and any pair of numbers is in the order of the terminations.", "The slab is bare and stoichiometric. A learned potential (PET-OMat) chose its cut and starting positions, from which r²SCAN relaxed it, with its middle held. A reconstruction may have been missed, and no other thickness was tried.", "The values leave out spin–orbit coupling.", "The remaining notes are on the crystal's structure and ground state.", "A real form can lie above another if it is made at high pressure or temperature. DFT can also misrank two forms, as r²SCAN puts rutile above anatase, and hcp Co above bcc."], "values": {"mean_surface_energy_J_per_m2": 1.68, "work_function_eV": [4.55, 4.89], "mean_tensile_surface_stress_averaged_over_directions_N_per_m": 2.5, "outer_atoms_move_out_from_slab_middle_A": [{"Sn": -0.12}, {"Ni": -0.29}]}, "structure": {"cell": {"a": 6.149}, "sites": [["Ni", "8c", 0.25, 0.25, 0.25], ["Nb", "4a", 0, 0, 0], ["Sn", "4b", 0.5, 0.5, 0.5]], "relaxed_in": "r²SCAN", "starting_structure": "a measured one from the Crystallography Open Database", "slab": {"atoms": 16, "thickness_A": 14.2, "surface_cell": {"a": 4.35, "b": 4.35, "gamma": 120.0}}}, "ground_state": {"method": "r²SCAN", "program": "dft", "energy_above_hull_meV_per_atom": 88, "magnetic_order": "none"}, "notes_on_the_results": {"notes": ["Another cut of this face gives 1.48 J/m².", "The remaining notes are on the crystal's structure and ground state.", "Another structure of this formula, one from Alexandria in space group P6_3/mmc, lies 47 meV per atom below the crystal."]}, "run_times": {"this_property": ["The learned potential PET-OMat, first guess at the structure, which DFT may not use (4 atoms): 8 s on 4 vCPUs (Intel Xeon).", "The learned potential PET-OMat, screening and relaxations of candidate slabs, 3 runs (at most 112 atoms): from 33 s (1 face) to 2.0 min (8 faces) on 16 vCPUs, summing to 3.4 min.", "r²SCAN relaxation in a fixed cell, 6 runs (cell with vacuum): from 18 s (16 atoms, 81 k-points, 5 steps) to 77 s (40 atoms, 36 k-points, 5 steps) on 16 vCPUs (AMD EPYC), summing to 4.7 min.", "r²SCAN single point, 6 runs: from 25 s (20 atoms, 169 k-points, cell with vacuum) to 87 s (40 atoms, 81 k-points, cell with vacuum) on 16 vCPUs (AMD EPYC), summing to 5.8 min.", "r²SCAN single point, 5 runs: from 41 s (4 atoms, 3,211 k-points) to 74 s (4 atoms, 3,510 k-points) on 4 vCPUs (AMD EPYC), summing to 5.0 min.", "Together these used 4.0 vCPU-hours.", "These runs were for 6 cuts of its faces together."]}}